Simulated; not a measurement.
{"formula": "MnIrSe4", "space_group": "P2/m", "property": "plasma frequency and Fermi velocity", "method": {"name": "r²SCAN+rVV10", "program": "The DFT code and BoltzTraP2 26.3.1", "known_error": "In our tests on 28 metals, its plasma frequencies missed the measured ones by 13% in the median and were mostly too high, most of all in the magnets Fe and FeSn, at 1.7 and 2.6 times the measured."}, "notes": ["BoltzTraP2 interpolated the bands from 1715 irreducible k-points. The sums over the Fermi surface are at 300 K, without spin–orbit coupling. The plasma frequency is Drude's, unscreened. All electrons are taken to have one mean free path λ, which isn't calculated. Correlations that make electrons heavier are left out.", "These are the figures of the magnetic order that is given, and can change much with that order.", "The remaining notes are on the crystal's structure and ground state.", "Without a U, r²SCAN+rVV10 can turn an insulating sulfide or selenide with moments into a metal, as r²SCAN did GaV₄S₈ in our tests, though most such metals had no gap in HSE06 either.", "r²SCAN+rVV10 can give a metal moments that are too large, or that the real one lacks, and can choose the wrong order."], "structure": {"cell": {"a": 5.295, "b": 3.674, "c": 6.221, "beta": 89.67}, "sites": [["Mn", "1a", 0, 0, 0], ["Ir", "1f", 0, 0.5, 0.5], ["Se", "2m", 0.2556, 0, 0.6574], ["Se", "2n", 0.2515, 0.5, 0.1617]], "relaxed_in": "r²SCAN+rVV10", "starting_structure": "a calculated one from the Alexandria database"}, "values": {"plasma_frequency_eV": 2.46, "rms_fermi_velocity_1e5_m_per_s": 3.43, "resistivity_times_mean_free_path_1e-16_ohm_m2": 29.7, "lowest_plasma_frequency_eV": 2.02, "highest_plasma_frequency_eV": 2.77, "resistivity_times_mean_free_path_along_best_axis_1e-16_ohm_m2": 25.0, "resistivity_times_mean_free_path_along_worst_axis_1e-16_ohm_m2": 42.8}, "ground_state": {"method": "r²SCAN+rVV10", "program": "dft", "energy_above_hull_meV_per_atom": 55, "magnetic_order": "antiferromagnetic"}, "notes_on_the_results": {"notes": ["The plasma frequency is 2.77 eV at 13° from [10−1], 2.54 along b and 2.02 at 22° from [101], with a root mean square of 2.46. On their own k-mesh, these sums have 0.40 states per eV and atom at the Fermi level.", "The resistivity times λ is 25.0 × 10⁻¹⁶ Ω m² along b, 26.6 at 10° from [10−1] and 42.8 at 19° from [101], with a harmonic mean of 29.7."]}, "run_times": {"this_property": ["r²SCAN+rVV10 single point with band energies, 9 runs (12 atoms, 360 k-points, spin-polarised): from 36 s (bands at 88 k-points) to 73 s (bands at 627 k-points) on 16 vCPUs (AMD EPYC), summing to 9.4 min.", "BoltzTraP2, band interpolation and Boltzmann transport, 4 runs (12 atoms, 12 bands): from 5 s (88 irreducible k-points) to 15 s (1,715 irreducible k-points) on 4 vCPUs (AMD EPYC), summing to 32 s.", "Together these used 2.5 vCPU-hours."]}}